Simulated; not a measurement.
{"formula": "Fe3Sb4O6F6", "space_group": "R3m", "property": "refractive index and optical absorption", "method": {"name": "r²SCAN+U by independent particles, moved to HSE06's gap, without excitons, local fields, phonons or spin–orbit coupling", "program": "dft", "known_error": "We have no test on magnets, and in our tests on 54 other crystals with direct gaps over 1.2 eV, it missed the refractive index measured below the gap by 3% on average."}, "notes": ["Those differ slightly, which adds to the error of any difference between the runs, and can by itself fail a check.", "In a magnet one shift for all transitions is crude, and those within an ion's own shell, which colour many such crystals, are missing. If p, d or f levels of Sb form a band edge, spin–orbit coupling mixes them, which can brighten a weak or forbidden transition, though not one that parity forbids.", "The onsets share the error of HSE06's gap. In our tests on 44 magnetic insulators of 3d metals, HSE06 missed the measured gap, mostly an edge of absorption, by 0.7 eV on average, and was usually too wide.", "The remaining notes are on the crystal's structure and ground state.", "In our tests on oxides, the gap in r²SCAN with a U missed measured ones by 0.5 eV on average, and was about as often too wide as too narrow.", "r²SCAN+U can choose the wrong magnetic order, or give one to a crystal that really has none.", "With a U, an order of the d orbitals can distort a crystal far more than it really does."], "caution": "Some of these results are doubtful; see the notes after them.", "values": {"refractive_index_at_long_wavelengths": 1.88, "electronic_permittivity": 3.55, "refractive_index_at_589_nm": 1.94, "birefringence_at_long_wavelengths": 0.002, "birefringence_at_589_nm": 0.001, "abbe_number": null, "onset_of_direct_absorption_at_1_per_μm_eV": 3.43, "onset_above_band_gap_eV": 1.59, "onset_of_direct_absorption_at_10_per_μm_eV": 4.81, "direct_absorption_at_589_nm_per_μm": 0.023, "efficiency_of_an_ideal_solar_cell_0.5_μm_thick_by_direct_absorption_percent": 2.3}, "structure": {"cell": {"a": 11.791, "c": 7.104}, "sites": [["Fe", "9b", 0.1654, 0.8346, 0], ["Sb", "3a", 0, 0, 0.9845], ["Sb", "9b", 0.1043, 0.8957, 0.5598], ["O", "9b", 0.0813, 0.9187, 0.8322], ["O", "9b", 0.2519, 0.7481, 0.1675], ["F", "18c", 0.001, 0.2546, 0.1714]], "relaxed_in": "r²SCAN+U (U = 2.5 eV on Fe)", "starting_structure": "a calculated one from the Open Quantum Materials Database"}, "ground_state": {"method": "r²SCAN+U", "program": "dft", "energy_above_hull_meV_per_atom": 7, "magnetic_order": "antiferromagnetic"}, "notes_on_the_results": {"notes": ["Every transition is moved up by 0.49 eV, which makes the least direct gap 1.84 eV, as in HSE06. That is also its band gap.", "The transition across r²SCAN+U's least direct gap is forbidden or nearly so: its Kane energy 2|p|²/m is under 0.01 eV. The first transition at that point whose mean Kane energy is 1 eV or more lies 2.51 eV higher.", "Direct absorption that is under 1 per μm, but can still matter in a thick piece, begins at the least direct gap of 1.84 eV.", "The polarisations' onsets lie close together: their spread, from where one reaches 1 per μm to where all do, is 0.06 eV.", "Up to 9 eV, the mean ε₂, smoothed, has peaks of 2.5 at 5.6 eV, 6.1 at 6.4 eV and 3.9 at 7.7 eV.", "Light of 589 nm lies above the direct gap, so the index there is the real part of a complex one, which we haven't tested and which can change fast with the wavelength. The mean index rises by 0.0407 from 656 to 486 nm, for an Abbe number of 23.0, which doesn't count, since the crystal absorbs at or near those wavelengths.", "Sunlight (AM1.5G) offers 18.5 mA/cm² above the band gap of 1.84 eV, of which a film 500 nm thick on a mirror, with no reflection at its front, absorbs 1.7. With only the radiative loss of a perfect absorber with that gap, a film's efficiency would be 2.3%.", "The remaining notes are on the crystal's structure and ground state.", "The crystal's relaxation began in space group I-43m with 19 atoms in the primitive cell, and didn't keep that symmetry."]}, "run_times": {"this_property": ["HSE06 single point (38 atoms, 3×3×3 k-mesh, spin-polarised): 1.9 min on 16 vCPUs (AMD EPYC).", "PBEsol+U single point, 2 runs (38 atoms, 4 k-points, spin-polarised): 11 to 13 s each on 4 vCPUs (AMD EPYC).", "PBEsol+U search for the lowest filling of the orbitals (38 atoms, 4 k-points, spin-polarised, light settings): 2.4 min on 4 vCPUs (AMD EPYC).", "HSE06 single point (38 atoms, 3×3×3 k-mesh, spin-polarised): 3.9 min on 32 vCPUs (AMD EPYC).", "r²SCAN+U single point with independent-particle optics, 2 runs (38 atoms, 80 k-points, spin-polarised): 80 s (1 k-point for the optics, 80 empty bands) and 32 min (149 empty bands) on 16 vCPUs (AMD EPYC).", "Together these used 12 vCPU-hours."]}}